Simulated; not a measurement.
{"formula": "Li2PtS2", "space_group": "Immm", "property": "relaxed structure and formation energy", "method": {"name": "r²SCAN", "program": "our DFT code", "known_error": "On compounds other than oxides and halides in our tests, it missed measured formation enthalpies by 0.06 eV per atom and volumes by 1.6% on average. Its competing phases and elements may have used any of our builds. Put on one zero, their energies agreed within 0.13 meV per atom in nine of ten, but about one magnetic run in fifty ended in another state."}, "notes": ["A learned potential took the relaxation's first steps, and DFT finished it. No distortion of lower symmetry was looked for, except any that an order of spins or orbitals brings, so the crystal may be unstable against one.", "The values with spin–orbit coupling rest on a further run, with no atom moved. All the others leave it out. In our tests on six compounds, our DFT code and VASP differed by 0.01 eV per atom on average in the coupling's effect on the formation energy.", "The hull is built from a list of measured and predicted phases of these elements, in the same method. Most of those were relaxed by a learned potential and then loosely by DFT, which in a few left the potential's cell as it was.", "In our tests the cohesive energies of 22 transition metals missed by 0.4 eV per atom on average, and a compound carries its elements' errors in proportion.", "The formation energy is relative to bcc Li, fcc Pt and orthorhombic S₈."], "structure": {"cell": {"a": 3.469, "b": 4.054, "c": 11.922}, "sites": [["Li", "4i", 0, 0, 0.3424], ["Pt", "2b", 0, 0.5, 0.5], ["S", "4i", 0, 0, 0.1324]], "relaxed_in": "r²SCAN", "before_relaxation": {"source": "a calculated one from the Alexandria database", "space_group": "Immm", "cell": {"a": 3.498, "b": 4.108, "c": 11.901}, "sites": [["Li", "4i", 0, 0, 0.344], ["Pt", "2b", 0, 0.5, 0.5], ["S", "4i", 0, 0, 0.1329]]}}, "values": {"formation_energy_eV_per_atom": -1.067, "energy_above_hull_meV_per_atom": 57, "cohesive_energy_eV_per_atom": 4.02, "band_gap_eV": 0.83, "gap_is_direct": false, "least_direct_gap_eV": 1.51, "density_g_per_cm3": 5.41, "volume_Å3_per_atom": 16.77, "magnetic_order": "none", "formation_energy_with_spin_orbit_eV_per_atom": -1.057, "band_gap_with_spin_orbit_eV": 0.87, "least_direct_gap_with_spin_orbit_eV": 1.51, "dimensions_of_bonding": 3, "is_polar": false, "nearest_neighbours_Å": {"Pt–S": 2.35, "Li–S": 2.5}, "neighbours": {"Li": "5 S (1 at 2.50 and 4 at 2.68 Å) and 2 Pt at 2.76 Å", "Pt": "4 S at 2.35 Å and 4 Li at 2.76 Å [PtS₄ square, angles 85 to 95°]", "S": "2 Pt at 2.35 Å and 5 Li (1 at 2.50 and 4 at 2.68 Å)"}, "shortest_distances_of_other_pairs_Å": {"Li–Li": 3.46, "Pt–Pt": 3.47}, "lowest_mixture_of_other_formulas": [{"formula": "Li2S", "space_group": "Fm-3m", "share_of_atoms": 0.6, "formation_energy_eV_per_atom": -1.511, "structure_is_from": "the Materials Project"}, {"formula": "PtS", "space_group": "P4_2/mmc", "share_of_atoms": 0.4, "formation_energy_eV_per_atom": -0.546, "structure_is_from": "the Materials Project"}], "energy_above_that_mixture_meV_per_atom": 57}, "notes_on_the_results": {"notes": ["Through its 5 S, Li shares edges with 8 Li and 2 Pt, and corners with 4 Li (Li–S–Li 167°) and 6 Pt. Through its 4 S, Pt shares edges with 4 Li and 2 Pt, and corners with 12 Li.", "Another structure of this formula, one built by analogy with a form of Na₂PtS₂, in space group Cmc2_1, lies 37 meV per atom above the crystal.", "No moments survive from a start with parallel spins.", "The band gap is indirect, from the zone-boundary point k = (0, 0, 1) to a point near k = (0.27, 0, 1). The least direct gap lies at a point near k = (0.22, 0, 1). Here k is in the reciprocal axes of the conventional cell.", "At its size, the gap in r²SCAN is typically 20 to 40% too narrow, by our tests, and can be under half the real one."]}, "run_times": {"relaxation_and_ground_state": ["The learned potential PET-MAD, first guess at the structure, which DFT may not use (5 atoms): 11 s on 4 vCPUs (Intel Xeon).", "Our DFT code, r²SCAN single point, 4 runs (5 atoms): from 3 s (144 k-points) to 13 s (512 k-points) on 4 vCPUs, summing to 30 s.", "Our DFT code, r²SCAN relaxation (5 atoms, 240 k-points, 7 steps): 8 s on 4 vCPUs (Intel Xeon).", "Our DFT code, r²SCAN single point with band energies, 2 runs (5 atoms, 288 k-points): 5 s (bands at 250 k-points) and 7 s (bands at 12 k-points) on 4 vCPUs.", "Our DFT code, r²SCAN+SOC single point with band energies (5 atoms, 144 k-points, bands at 12 k-points): 5 s on 4 vCPUs (AMD EPYC).", "Together these used 4.4 vCPU-minutes."]}}